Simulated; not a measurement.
{"formula": "MnCrBr6", "space_group": "C2/m", "property": "Bader charges", "method": {"name": "r²SCAN+U+rVV10 (U = 1.7 eV on Mn and 1 eV on Cr), with Bader's analysis of the density", "program": "our DFT code", "known_error": "In our tests on over 100 crystals, our DFT code's and VASP's mean charges of an element differed by 0.01 e in the median, and by about 0.3 e at most, in perchlorates, where our DFT code's match a calculation with all the electrons."}, "notes": ["A Bader charge is not an oxidation state: in a salt it's usually smaller, and in an alloy it also counts how the atoms share the space.", "Our own script averages the atoms' charges, and gives any maximum of the density on a bond between two like atoms of a non-metal or metalloid to those atoms.", "Electrons between the atoms, as in an electride, count as an atom's unless the density has a maximum there.", "The remaining notes are on the crystal's structure and ground state.", "r²SCAN+U+rVV10 can choose the wrong magnetic order, or give one to a crystal that really has none."], "caution": "The crystal's structure or ground state is in some doubt; see the notes after the results.", "structure": {"cell": {"a": 6.427, "b": 11.153, "c": 6.279, "beta": 95.01}, "sites": [["Mn", "2a", 0, 0, 0], ["Cr", "2c", 0, 0, 0.5], ["Br", "4i", 0.3133, 0, 0.2867], ["Br", "8j", 0.1553, 0.1554, 0.756]], "relaxed_in": "r²SCAN+U+rVV10 (U = 1.7 eV on Mn and 1 eV on Cr)", "starting_structure": "a calculated one from the Alexandria database"}, "values": {"mean_charges_e": {"Mn": 1.39, "Cr": 1.48, "Br": -0.48}, "mean_basin_volumes_Å3": {"Mn": 10.8, "Cr": 9.9, "Br": 33.9}}, "ground_state": {"method": "r²SCAN+U+rVV10", "program": "our DFT code", "energy_above_hull_meV_per_atom": 85, "magnetic_order": "ferromagnetic", "kind_of_order_is_decided_in_this_method": false}, "notes_on_the_results": {"notes": ["The remaining notes are on the crystal's structure and ground state.", "The magnetic order is undecided, since the lowest states are too close to rank with confidence.", "The crystal comes out as a metal with its U, which suits insulators: a U favours moments, and an order of charges or orbitals that would open a gap can be missed."]}, "run_times": {"this_property": ["Our DFT code, r²SCAN+U+rVV10 single point with Bader charges (8 atoms, 432 k-points, spin-polarised): 61 s on 16 vCPUs (Intel Xeon)."]}}